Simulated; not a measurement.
{"material": "amorphous Ta₀.₇Si₀.₃O₂.₃₅ on monolayer MoS₂", "family": "amorphous insulators on monolayer channels", "design": {"channel": "MoS2", "host": "Ta", "guest": "Si", "share": 0.3, "nitrogen": 0}, "what": "one periodic stack of amorphous Ta₀.₇Si₀.₃O₂.₃₅ and monolayer MoS₂, with two interfaces", "formula": "Mo12Ta24H8O84S24Si10", "method": "A stack is periodic, with one perfect trigonal prismatic sheet of 12 formula units between the two faces of a film of the insulator. The film was melted and quenched alone by the learned potential PET-MAD, with every mass set to 25 u, and four hydrogens on each face, which extra anions balance (two H₂O in an oxide). Restraints kept it within 21 Å, the anions apart, and each hydrogen on an anion near its face. That potential, with D3's dispersion, laid the sheet on the film and set the stack's height. Then r²SCAN+rVV10 relaxed its atoms for up to about eight steps at Γ, and r²SCAN at one other k-point lined up the sheet and the film's middle by the potentials at their atoms. The insulator's edges are medians over 6 cells of the glass alone, which PET-MAD quenched and r²SCAN relaxed. They are from PBE0 with 1/ε∞ of exact exchange, in one snapshot of PET-MAD's zero-point and 300 K vibrations. The sheet is cut from the 2H crystal, as r²SCAN+rVV10 relaxes that. Its edges are the free sheet's in HSE06, each moved as spin–orbit coupling moves r²SCAN's. The code is our DFT code, but for the crystal, the spin–orbit shifts and the glass's ε∞, which are VASP's.", "check_against_measurements": {"summary": "This method failed its check, against 20 barriers for holes by photoemission on MoS₂ and WS₂ of one or more layers. A change of insulator was 1.31 eV off (root mean square), where 0.5 was allowed and predicting no change gives 1.28. The values were 1.0 eV off, and the worst, one each of TiO₂ and ZnO, 2.5 eV. Three changes of channel on silica were 0.95 eV off, against 0.57. Six conduction edges by internal photoemission were from 0.4 eV too low to 1.4 eV too high. These figures are from before hydrogen was tethered to the anions in the melt. The channel's gap, which the barrier for electrons subtracts, is unchecked, as are the density, the permittivity and the bonds.", "properties": {}}, "caveats": ["The barriers rest on the dipoles of the film's faces, which the potential and the assumed amount of hydrogen set, and the standard errors leave that out. The potential feels no long-range field, and nothing keeps a film unpolarised. So a stack's barriers are for the film's middle, between faces whose own can differ by 2 eV. An insulator that is grown on a sheet may meet it quite differently, and its screening of the sheet's gap isn't included.", "A stack has a gap if r²SCAN gives it over 0.3 eV at its one k-point. The others are averaged in, and the mean is unsound if they are the majority.", "By our own rule, a cell is partly crystallised if its cations' strongest Bragg peak is over half a perfect crystal's. Glassy ones have 0.15 to 0.4 of it, and some lie between.", "The hybrid's gaps of these glasses can miss those of real films by about 2 eV either way. Silica's is 9.9 eV against a measured 8.9 (Afanas'ev and Stesmans, 2000).", "The quick quench leaves defects in some films, such as molecules of water, or silicon with under four anions."], "this_stack": {"electron_barrier_ev": 1.261, "hole_barrier_ev": 2.845, "r2scan_gap_at_one_k_point_ev": 2.099}, "mean_of_all_stacks": {"electron_barrier_ev": 1.301, "hole_barrier_ev": 2.797, "percent_with_a_gap": 100.0}, "partly_crystallised": false, "strongest_bragg_peak_of_the_cations": 0.222, "closest_pair_across_without_hydrogen": {"atoms": "S–O", "angstrom": 2.76}, "hydrogens_on_no_anion": 0, "oxygens_with_two_or_more_hydrogens": 1, "silicons_with_under_four_anions": 0, "quench_ps": 13.8, "structure_from_learned_potential": {"lattice_angstrom": [[11.0, 0.0, 0.0], [-5.5, 9.526, 0.0], [0.0, 0.0, 26.974]], "sites_fractional": [["Mo", 0.1372, 0.6379, 0.058], ["S", 0.8038, 0.3061, 0.9987], ["S", 0.8027, 0.305, 0.1139], ["Mo", 0.3038, 0.9721, 0.0566], ["S", 0.9707, 0.6389, 0.0], ["S", 0.9674, 0.6387, 0.1145], ["Mo", 0.1378, 0.1393, 0.0562], ["S", 0.8035, 0.8051, 0.9987], ["S", 0.8027, 0.8065, 0.1141], ["Mo", 0.3041, 0.4721, 0.0569], ["S", 0.9711, 0.1396, 0.9984], ["S", 0.9708, 0.1381, 0.1135], ["Mo", 0.4707, 0.8052, 0.056], ["S", 0.1379, 0.4731, 0.9996], ["S", 0.1372, 0.4713, 0.1149], ["Mo", 0.4701, 0.3065, 0.057], ["S", 0.1372, 0.9717, 0.9988], ["S", 0.1371, 0.9729, 0.1142], ["Mo", 0.6369, 0.639, 0.0565], ["S", 0.3047, 0.3067, 0.999], ["S", 0.3034, 0.3057, 0.1143], ["Mo", 0.8043, 0.9722, 0.0561], ["S", 0.4701, 0.6379, 0.9989], ["S", 0.471, 0.6398, 0.1141], ["Mo", 0.6366, 0.1395, 0.0561], ["S", 0.3004, 0.8021, 0.9999], ["S", 0.3065, 0.8069, 0.114], ["Mo", 0.8014, 0.471, 0.0568], ["S", 0.4697, 0.1406, 0.9994], ["S", 0.4706, 0.1394, 0.1142], ["Mo", 0.9695, 0.8066, 0.0569], ["S", 0.6361, 0.4721, 0.999], ["S", 0.6367, 0.4732, 0.1145], ["Mo", 0.9706, 0.3054, 0.0566], ["S", 0.6378, 0.973, 0.9988], ["S", 0.6381, 0.9735, 0.1135], ["O", 0.7404, 0.1901, 0.268], ["O", 0.9365, 0.6934, 0.4318], ["O", 0.1412, 0.3115, 0.7813], ["O", 0.2455, 0.6815, 0.4284], ["O", 0.8346, 0.5929, 0.5325], ["Si", 0.8007, 0.4301, 0.5209], ["Si", 0.2339, 0.8946, 0.6776], ["O", 0.765, 0.2567, 0.6645], ["Ta", 0.5708, 0.1267, 0.6606], ["Ta", 0.6402, 0.3022, 0.8033], ["O", 0.6492, 0.8938, 0.8732], ["O", 0.4772, 0.8971, 0.2241], ["O", 0.4699, 0.2732, 0.824], ["O", 0.6512, 0.6253, 0.7134], ["Ta", 0.3509, 0.3065, 0.3649], ["O", 0.3502, 0.4889, 0.382], ["O", 0.8759, 0.7785, 0.3355], ["Ta", 0.3768, 0.5294, 0.5314], ["O", 0.8415, 0.2577, 0.7722], ["O", 0.6235, 0.6422, 0.3974], ["O", 0.8638, 0.8233, 0.5141], ["O", 0.3844, 0.9803, 0.4149], ["O", 0.0138, 0.0415, 0.2818], ["O", 0.8263, 0.3731, 0.5734], ["O", 0.3276, 0.9247, 0.819], ["O", 0.4202, 0.3992, 0.7331], ["Ta", 0.2959, 0.74, 0.7808], ["O", 0.4895, 0.3575, 0.4196], ["O", 0.4502, 0.6189, 0.4696], ["Ta", 0.9873, 0.6584, 0.2266], ["O", 0.5728, 0.6645, 0.559], ["Ta", 0.9791, 0.6807, 0.3613], ["O", 0.1126, 0.6839, 0.5095], ["Ta", 0.7016, 0.4972, 0.684], ["O", 0.7019, 0.4456, 0.758], ["O", 0.2832, 0.838, 0.6316], ["O", 0.2542, 0.1354, 0.4022], ["O", 0.7525, 0.9591, 0.3237], ["O", 0.4405, 0.4023, 0.5125], ["Ta", 0.4833, 0.9097, 0.8635], ["O", 0.2081, 0.24, 0.6641], ["O", 0.7286, 0.9234, 0.2326], ["O", 0.9999, 0.381, 0.2964], ["Ta", 0.0014, 0.7788, 0.4929], ["O", 0.3854, 0.6483, 0.7474], ["O", 0.0082, 0.2713, 0.6126], ["Ta", 0.8368, 0.867, 0.2748], ["O", 0.878, 0.523, 0.6723], ["O", 0.9111, 0.7844, 0.2287], ["O", 0.0846, 0.565, 0.6069], ["O", 0.0186, 0.5312, 0.3803], ["O", 0.1908, 0.1819, 0.8648], ["Si", 0.1636, 0.1817, 0.2854], ["O", 0.7735, 0.3907, 0.8563], ["O", 0.4422, 0.9574, 0.9199], ["O", 0.5431, 0.3047, 0.6718], ["O", 0.2599, 0.6419, 0.329], ["O", 0.3479, 0.6894, 0.5594], ["O", 0.8904, 0.8881, 0.8583], ["O", 0.3636, 0.0589, 0.6833], ["O", 0.0192, 0.6596, 0.2921], ["Ta", 0.1353, 0.4598, 0.3478], ["O", 0.4882, 0.7748, 0.3905], ["Ta", 0.6731, 0.0524, 0.7582], ["O", 0.2951, 0.174, 0.3074], ["O", 0.6267, 0.9977, 0.6924], ["O", 0.091, 0.8454, 0.5685], ["O", 0.1916, 0.4712, 0.5039], ["Si", 0.2983, 0.0489, 0.44], ["Ta", 0.3416, 0.2276, 0.7011], ["O", 0.6462, 0.3512, 0.4983], ["Ta", 0.2059, 0.7224, 0.5739], ["O", 0.1031, 0.9163, 0.6623], ["O", 0.4804, 0.9366, 0.3192], ["O", 0.1883, 0.2515, 0.2298], ["Ta", 0.0324, 0.3852, 0.7612], ["O", 0.5412, 0.0848, 0.5987], ["O", 0.9094, 0.4338, 0.4806], ["Ta", 0.75, 0.6955, 0.5684], ["O", 0.6563, 0.7228, 0.8073], ["Si", 0.4951, 0.3198, 0.4778], ["O", 0.3935, 0.1525, 0.4839], ["Si", 0.7516, 0.8756, 0.8334], ["Si", 0.8929, 0.3239, 0.2493], ["Si", 0.4738, 0.6316, 0.411], ["O", 0.1152, 0.571, 0.7871], ["Ta", 0.5133, 0.5902, 0.766], ["Ta", 0.098, 0.516, 0.4553], ["Si", 0.0428, 0.9284, 0.6075], ["O", 0.6612, 0.6837, 0.2809], ["O", 0.0935, 0.3755, 0.4134], ["O", 0.5777, 0.1614, 0.7508], ["O", 0.345, 0.7173, 0.8475], ["O", 0.6356, 0.1189, 0.8388], ["O", 0.6906, 0.5531, 0.6184], ["O", 0.176, 0.2995, 0.3281], ["O", 0.8712, 0.8428, 0.6124], ["O", 0.7914, 0.9916, 0.7891], ["O", 0.0974, 0.0896, 0.59], ["O", 0.2708, 0.3847, 0.5831], ["O", 0.049, 0.4104, 0.695], ["O", 0.1624, 0.7412, 0.2049], ["O", 0.786, 0.5153, 0.3466], ["O", 0.4113, 0.4776, 0.8208], ["O", 0.5098, 0.8959, 0.782], ["O", 0.8802, 0.4522, 0.224], ["Si", 0.1438, 0.2495, 0.6089], ["Ta", 0.349, 0.824, 0.3728], ["Ta", 0.2879, 0.2738, 0.8132], ["O", 0.2487, 0.1357, 0.7584], ["O", 0.5075, 0.4151, 0.3229], ["Ta", 0.6467, 0.9941, 0.2808], ["O", 0.1526, 0.9374, 0.467], ["O", 0.2291, 0.8099, 0.727], ["O", 0.1695, 0.8195, 0.362], ["O", 0.9513, 0.2604, 0.2077], ["Ta", 0.6694, 0.5883, 0.3377], ["Ta", 0.9309, 0.3881, 0.6319], ["H", 0.2831, 0.3164, 0.22], ["H", 0.3748, 0.8512, 0.2272], ["H", 0.4991, 0.8688, 0.193], ["H", 0.0402, 0.2631, 0.2128], ["H", 0.8321, 0.49, 0.8612], ["H", 0.2529, 0.9276, 0.8368], ["H", 0.7123, 0.1572, 0.8624], ["H", 0.973, 0.9802, 0.8617]]}, "structure_after_r2scan": {"lattice_angstrom": [[11.0, 0.0, 0.0], [-5.5, 9.526, 0.0], [0.0, 0.0, 26.974]], "sites_fractional": [["Mo", 0.1335, 0.6216, 0.0599], ["S", 0.8003, 0.2895, 0.0006], ["S", 0.7986, 0.2864, 0.1162], ["Mo", 0.3, 0.9552, 0.0581], ["S", 0.9668, 0.6218, 0.002], ["S", 0.9648, 0.6225, 0.1175], ["Mo", 0.1338, 0.1221, 0.058], ["S", 0.8007, 0.7886, 0.0004], ["S", 0.7991, 0.7896, 0.1163], ["Mo", 0.2999, 0.4558, 0.0584], ["S", 0.9673, 0.1227, 0.0001], ["S", 0.9674, 0.1208, 0.1158], ["Mo", 0.4671, 0.7888, 0.0575], ["S", 0.1331, 0.4563, 0.0011], ["S", 0.1335, 0.4541, 0.1171], ["Mo", 0.4669, 0.2893, 0.0587], ["S", 0.1328, 0.9547, 0.0003], ["S", 0.1345, 0.9567, 0.1164], ["Mo", 0.6338, 0.6222, 0.0583], ["S", 0.3008, 0.2896, 0.0005], ["S", 0.2999, 0.2889, 0.116], ["Mo", 0.8008, 0.9555, 0.0581], ["S", 0.4668, 0.6214, 0.0001], ["S", 0.4671, 0.6229, 0.1161], ["Mo", 0.6329, 0.1221, 0.0579], ["S", 0.2966, 0.7853, 0.0011], ["S", 0.3033, 0.7903, 0.1157], ["Mo", 0.7987, 0.4544, 0.0593], ["S", 0.4663, 0.1236, 0.0006], ["S", 0.4666, 0.1216, 0.1163], ["Mo", 0.9666, 0.7899, 0.059], ["S", 0.6339, 0.4551, 0.0007], ["S", 0.6326, 0.4557, 0.1169], ["Mo", 0.9667, 0.2884, 0.0587], ["S", 0.6352, 0.9562, 0.0004], ["S", 0.6338, 0.9557, 0.1156], ["O", 0.7429, 0.185, 0.2677], ["O", 0.9396, 0.6969, 0.4311], ["O", 0.1434, 0.3233, 0.7842], ["O", 0.242, 0.6839, 0.4286], ["O", 0.8369, 0.5968, 0.5313], ["Si", 0.8011, 0.4336, 0.5205], ["Si", 0.2325, 0.9027, 0.6767], ["O", 0.7504, 0.3191, 0.6665], ["Ta", 0.5668, 0.151, 0.6611], ["Ta", 0.6573, 0.3244, 0.8019], ["O", 0.6558, 0.9045, 0.8664], ["O", 0.4743, 0.8692, 0.2263], ["O", 0.4888, 0.3011, 0.8224], ["O", 0.649, 0.6176, 0.7071], ["Ta", 0.3517, 0.3086, 0.3657], ["O", 0.3487, 0.4906, 0.3816], ["O", 0.8765, 0.776, 0.3347], ["Ta", 0.3715, 0.5282, 0.5319], ["O", 0.8352, 0.2744, 0.7763], ["O", 0.6227, 0.6457, 0.3963], ["O", 0.8588, 0.8223, 0.5135], ["O", 0.3811, 0.9802, 0.4142], ["O", 0.0138, 0.0386, 0.2824], ["O", 0.8329, 0.3806, 0.5729], ["O", 0.3051, 0.9016, 0.8257], ["O", 0.4051, 0.4099, 0.7323], ["Ta", 0.298, 0.7448, 0.7785], ["O", 0.4883, 0.3617, 0.4216], ["O", 0.4489, 0.6155, 0.4699], ["Ta", 0.9907, 0.6521, 0.2243], ["O", 0.5672, 0.6598, 0.5608], ["Ta", 0.9786, 0.6793, 0.3595], ["O", 0.1089, 0.6844, 0.5103], ["Ta", 0.7185, 0.5, 0.6801], ["O", 0.7211, 0.4626, 0.7545], ["O", 0.2831, 0.8462, 0.6308], ["O", 0.2537, 0.1385, 0.4039], ["O", 0.7457, 0.9463, 0.3217], ["O", 0.4303, 0.3965, 0.5146], ["Ta", 0.4868, 0.9151, 0.8618], ["O", 0.1935, 0.24, 0.666], ["O", 0.7332, 0.9217, 0.2305], ["O", 0.002, 0.3794, 0.2963], ["Ta", 0.9989, 0.7803, 0.4924], ["O", 0.3912, 0.6623, 0.7411], ["O", 0.9968, 0.2748, 0.6162], ["Ta", 0.8385, 0.8629, 0.2713], ["O", 0.9093, 0.5661, 0.6676], ["O", 0.9182, 0.7828, 0.2272], ["O", 0.0974, 0.5677, 0.6063], ["O", 0.0188, 0.5299, 0.38], ["O", 0.2182, 0.2186, 0.8677], ["Si", 0.1637, 0.1785, 0.2866], ["O", 0.7912, 0.4088, 0.855], ["O", 0.4542, 0.9448, 0.9219], ["O", 0.5261, 0.3168, 0.6727], ["O", 0.2602, 0.6426, 0.3289], ["O", 0.3505, 0.6979, 0.5575], ["O", 0.8994, 0.9044, 0.851], ["O", 0.3603, 0.0681, 0.6829], ["O", 0.0063, 0.647, 0.2913], ["Ta", 0.1367, 0.4598, 0.3477], ["O", 0.4849, 0.7756, 0.3918], ["Ta", 0.674, 0.0694, 0.7568], ["O", 0.2945, 0.1713, 0.3097], ["O", 0.6529, 0.0441, 0.6883], ["O", 0.0882, 0.8506, 0.5684], ["O", 0.1897, 0.4741, 0.5036], ["Si", 0.2984, 0.0507, 0.4404], ["Ta", 0.3346, 0.237, 0.7021], ["O", 0.6437, 0.3558, 0.5006], ["Ta", 0.2092, 0.7303, 0.5728], ["O", 0.1004, 0.923, 0.6621], ["O", 0.48, 0.9367, 0.3185], ["O", 0.1925, 0.2494, 0.2311], ["Ta", 0.0294, 0.392, 0.7646], ["O", 0.5455, 0.112, 0.599], ["O", 0.9057, 0.4348, 0.4791], ["Ta", 0.7465, 0.6939, 0.5677], ["O", 0.6715, 0.7461, 0.7965], ["Si", 0.4918, 0.3205, 0.4794], ["O", 0.3956, 0.1521, 0.4845], ["Si", 0.7611, 0.8932, 0.8263], ["Si", 0.8955, 0.3185, 0.249], ["Si", 0.4726, 0.632, 0.4112], ["O", 0.1175, 0.5793, 0.7865], ["Ta", 0.5206, 0.605, 0.7599], ["Ta", 0.0957, 0.5179, 0.4541], ["Si", 0.0366, 0.9305, 0.6075], ["O", 0.6658, 0.6784, 0.2784], ["O", 0.0949, 0.3767, 0.4136], ["O", 0.5766, 0.1771, 0.7506], ["O", 0.3634, 0.7219, 0.8413], ["O", 0.6281, 0.1261, 0.838], ["O", 0.6932, 0.5428, 0.6139], ["O", 0.1772, 0.2986, 0.3284], ["O", 0.865, 0.8384, 0.6128], ["O", 0.8015, 0.0169, 0.785], ["O", 0.0839, 0.0912, 0.591], ["O", 0.2587, 0.3853, 0.5842], ["O", 0.0329, 0.4077, 0.698], ["O", 0.17, 0.7326, 0.209], ["O", 0.7825, 0.5128, 0.3512], ["O", 0.4306, 0.5042, 0.8182], ["O", 0.5097, 0.9111, 0.7754], ["O", 0.8837, 0.4457, 0.2226], ["Si", 0.1315, 0.2509, 0.6108], ["Ta", 0.3494, 0.8263, 0.3712], ["Ta", 0.3041, 0.3001, 0.8134], ["O", 0.2624, 0.1495, 0.763], ["O", 0.508, 0.4155, 0.3239], ["Ta", 0.6454, 0.9884, 0.2791], ["O", 0.1537, 0.9395, 0.468], ["O", 0.2302, 0.8227, 0.7269], ["O", 0.169, 0.8185, 0.3594], ["O", 0.9533, 0.2505, 0.2091], ["Ta", 0.6713, 0.5893, 0.3377], ["Ta", 0.9358, 0.4082, 0.6326], ["H", 0.2873, 0.318, 0.2225], ["H", 0.3717, 0.8283, 0.2283], ["H", 0.4975, 0.8456, 0.1945], ["H", 0.0463, 0.2612, 0.2124], ["H", 0.7979, 0.4768, 0.8788], ["H", 0.2803, 0.9693, 0.8137], ["H", 0.7042, 0.1642, 0.8619], ["H", 0.9783, 0.995, 0.8593]]}, "definitions": "The barrier for holes is the channel's valence edge less the insulator's, and that for electrons is the insulator's conduction edge less the channel's. By our own rule, the glass's valence edge passes over one filled level for every 20 anions, which in oxides usually puts it 0.2 to 0.7 eV under the highest, and with nitrogen can put it further. Its conduction edge passes over up to as many empty levels that are spread over fewer than ten atoms.", "run_times": ["r²SCAN and HSE06 on the channel in our DFT code, 2 runs (3 to 12 atoms): 8 to 30 s each on 16 vCPUs (AMD EPYC, Intel Xeon).", "melt, quench and vibrations of the glass with PET-MAD, 6 runs (104 atoms): 1,249 to 1,874 s each on 4 vCPUs (AMD EPYC, Intel Xeon).", "r²SCAN relaxation of the glass in our DFT code, 6 runs (104 atoms): 142 to 403 s each on 16 vCPUs (AMD EPYC, Intel Xeon).", "levels of the glass in our DFT code, once with HSE06 and twice with dielectric-dependent PBE0, 6 runs (104 atoms): 232 to 567 s each on 16 vCPUs (AMD EPYC, Intel Xeon).", "melt and quench of the film with PET-MAD, 16 runs (126 atoms): 1,244 to 2,056 s each on 4 vCPUs (AMD EPYC, Intel Xeon).", "relaxation of the sheet on the film with PET-MAD and D3, 16 runs (162 atoms): 260 to 736 s each on 4 vCPUs (AMD EPYC, Intel Xeon).", "r²SCAN+rVV10 relaxation of the stack in our DFT code, 16 runs (162 atoms): 72 to 241 s each on 16 vCPUs (AMD EPYC, Intel Xeon)."]}